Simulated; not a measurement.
{"formula": "Ca12Al14O33", "space_group": "I-4", "property": "piezoelectric response", "method": {"name": "r²SCAN, from the Berry phases and stresses of strained cells, the Born charges and the vibrations at Γ, at 0 K", "program": "dft", "known_error": "In our tests of r²SCAN on three crystals like wurtzite, d₃₃ was 2 to 20% from the measured one, and a soft crystal's coefficients, or those whose electrons' and atoms' parts largely cancel, can be much further off."}, "notes": ["The coefficients are the independent ones of one domain, in Voigt's notation, with x along a and y in the plane of a and b. e is for a held strain, and d for a free crystal. Both change sign in the inverted crystal.", "The remaining notes are on the crystal's structure and ground state.", "The gap in r²SCAN is typically 20 to 30% too narrow, by our tests."], "caution": "Some of these results are doubtful; see the notes after them.", "values": {"largest_longitudinal_e_C_per_m2": null, "largest_longitudinal_d_pC_per_N": null, "largest_shear_d_pC_per_N": null, "size_of_hydrostatic_d_pC_per_N": null, "largest_longitudinal_g_mV_m_per_N": null, "largest_thickness_coupling_k2_percent": null, "largest_shear_thickness_coupling_k2_percent": null, "largest_clamped_film_e31f_C_per_m2": null, "largest_harvesting_figure_GPa": null, "e_C_per_m2": null, "d_pC_per_N": null}, "structure": {"cell": {"a": 12.002, "c": 11.903}, "sites": [["Ca", "4e", 0, 0, 0.3213], ["Ca", "4f", 0, 0.5, 0.5144], ["Ca", "8g", 0.1113, 0.2468, 0.1227], ["Ca", "8g", 0.1352, 0.7543, 0.6232], ["Al", "2a", 0, 0, 0], ["Al", "2c", 0, 0.5, 0.25], ["Al", "8g", 0.0165, 0.7692, 0.8567], ["Al", "8g", 0.0181, 0.7304, 0.3925], ["Al", "8g", 0.1259, 0.2504, 0.6256], ["O", "2b", 0, 0, 0.5], ["O", "8g", 0.0353, 0.192, 0.7232], ["O", "8g", 0.0373, 0.308, 0.5249], ["O", "8g", 0.058, 0.5972, 0.3411], ["O", "8g", 0.0594, 0.8932, 0.9207], ["O", "8g", 0.0675, 0.3181, 0.9364], ["O", "8g", 0.0691, 0.1938, 0.3068], ["O", "8g", 0.1473, 0.7114, 0.816], ["O", "8g", 0.1534, 0.7797, 0.4273]], "relaxed_in": "r²SCAN", "starting_structure": "a calculated one from the Alexandria database"}, "ground_state": {"method": "r²SCAN", "program": "dft", "energy_above_hull_meV_per_atom": 17, "magnetic_order": "none"}, "notes_on_the_results": {"notes": ["The numbers that follow are only as calculated, and are too unsure to count as results. A small error in the forces would change the coefficients e by more than a quarter, mostly through the vibration at 38 cm⁻¹. That vibration's kinetic energy is 74% O and 20% Ca.", "Piezoelectric stress coefficients, with x along a and y in the plane of a and b: e₁₄ = 0.02, e₁₅ = −0.26, e₃₁ = −0.02 and e₃₆ = 0.18 C/m². Strain coefficients, for a free crystal, as calculated but too unsure to count: d₁₄ = 0.4, d₁₅ = −5.2, d₃₁ = −0.1 and d₃₆ = 3.4 pC/N.", "Elastic constants, with the atoms free and no field: C₁₁ = 184, C₁₂ = 63.8, C₁₃ = 68.1, C₃₃ = 184, C₄₄ = 50.4, C₆₆ = 51.4 and C₁₆ = −2.3 GPa.", "The longitudinal e is largest in size along (x, y, z) = (0.15, 0.80, 0.58), at +0.23 C/m². Of that, −0.03 comes from the electrons with the atoms held, and +0.26 from the atoms' shifts.", "A plate's most nearly longitudinal thickness vibration has a coupling k² of up to 0.2%, with the plate's normal along (x, y, z) = (0.15, 0.75, 0.64). Along it, the stiffness against stretching is 177 GPa. A shear thickness vibration's k² is up to 0.8%, with the normal along (x, y, z) = (0.04, 1.00, 0.00). Its motion is along (x, y, z) = (0.00, 0.00, 1.00), with an e of 0.26 C/m² in size and a stiffness at zero field of 50.4 GPa.", "In a film that its substrate holds in the plane, the transverse coefficient e₃₁,f, which is the charge on its faces for a stretch in the plane, is up to 0.35 C/m² in size, with the film's normal along (x, y, z) = (0.33, 0.79, 0.52). With that normal, e₃₁,f is −0.35 C/m² for a stretch along (x, y, z) = (0.42, −0.61, 0.67), against −0.02 for one across that. Of the −0.35, +0.03 comes from the electrons with the atoms held, and −0.38 from the atoms' shifts. The harvesting figure e₃₁,f²/ε is up to 0.92 GPa, with the normal along (x, y, z) = (0.25, 0.73, 0.64), where e₃₁,f is 0.34 C/m² in size.", "The strain coefficients d are too unsure to count one by one, since together they would change by more than a quarter with C₁₁, C₂₂, … C₆₆ each 1 GPa stiffer and the vibrations stiffer by their likely error. Most of that change comes from the vibrations, the lowest of which is at 38 cm⁻¹. So stiffened, the largest shear coefficient would be 3.8 pC/N. The largest longitudinal d is less sensitive, and is 2.2 pC/N in size, with the field along (x, y, z) = (0.15, 0.80, 0.58). A plate's largest voltage coefficient g is less sensitive, and is 17.9 mV m/N in size, with the field along (x, y, z) = (0.13, 0.70, 0.70). The crystal isn't polar, so an equal pressure on all sides gives no polarisation.", "Those oversensitive figures came out as follows: the largest shear coefficient 5.3 pC/N."]}, "run_times": {"this_property": ["r²SCAN DFPT Γ-point phonons, permittivity and Born charges with their ground state (59 atoms, 3×3×3 k-mesh, further k-points of its own for the field's response): 7.8 min on 16 vCPUs (Intel Xeon).", "r²SCAN single point with Berry-phase polarisation, 5 runs (59 atoms, 3×3×3 k-mesh): 29 to 83 s each on 16 vCPUs, summing to 4.1 min.", "Together these used 3.2 vCPU-hours."]}}